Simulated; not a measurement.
{"formula": "CaZr(SO4)3", "space_group": "R3c", "property": "point defect", "of": {"defect": "interstitial Ca"}, "method": {"name": "r²SCAN supercell at one k-point, searched from several starting structures in PBEsol, relaxed in VASP, given its energies by single points in our DFT code, corrected for its size, and set against HSE06's band edges", "program": "VASP 6.6.1 for the supercells' structures, with our DFT code for their energies, our DFT code for the band edges and the permittivity, our DFT code for the search for higher spins, and pydefect 0.10.1 for the correction", "known_error": "This sort of defect wasn't checked systematically, but donors' levels deeper than 0.1 eV were 0.4 eV from measured ones on average, and anion vacancies' 0.6 eV; formation energies were 0.5 eV off for Schottky and Frenkel pairs, nearly all in halides, and a like calculation of neutral oxygen vacancies was 0.8 eV off. All those tests but the oxygen vacancies' had VASP's energies for the supercells, and not our DFT code's. For those energies the cells weren't relaxed again in our DFT code, which would usually change the energies only slightly. A capture's relaxation and emission peak are more sensitive to that."}, "notes": ["Charges from +2 to 0 were calculated, in a supercell of 102 atoms whose images lie 9.4 Å apart. There, at one mean-value k-point, away from Γ, VASP relaxed seven defect structures with PBEsol, and then, with r²SCAN, the best at each charge that the defect held. A relaxation stops, often at its first step in the second functional, once it is predicted to gain under 4 meV more in the first or 8 meV in the second, and that gain is counted. One that runs out of steps may have up to 50 meV left. The size correction (after Kumagai and Oba) uses a static permittivity of 7.2 to 7.4 by axis.", "The remaining notes are on the crystal's structure and ground state.", "The gap in r²SCAN is typically 20 to 30% too narrow, by our tests."], "caution": "Some of these results are doubtful; see the notes after them.", "values": {"host_band_gap_eV": 5.9, "stable_charges": [2, 1, 0], "further_charges_may_be_stable": true, "transition_levels": [{"charges": "+2/+1", "above_valence_band_eV": 4.4, "below_conduction_band_eV": 1.5}, {"charges": "+1/0", "above_valence_band_eV": 5.45, "below_conduction_band_eV": 0.45}], "formation_energy_with_fermi_level_at_valence_band_top_eV": {"+2": -3.55, "+1": 0.85, "0": 6.3}, "formation_energy_with_fermi_level_in_mid_gap_eV": 2.35, "growth_for_these_energies": {"favours_the_defect": "most", "chemical_potentials_from_elements_at_0_K_eV": {"Ca": -6.84}, "in_equilibrium_with": ["elemental S", "solid CaSO₄ from the Materials Project", "solid Zr(SO₄)₂ from the Materials Project", "solid ZrO₂ from the Materials Project"]}, "opposite_growth": {"chemical_potentials_from_elements_at_0_K_eV": {"Ca": -8.4}, "in_equilibrium_with": ["O₂ gas at 1000 K and 1 bar", "solid CaSO₄ from the Materials Project", "solid CaS₂O₇ (structure by analogy)"], "adds_to_formation_energy_eV": 1.55}, "unpaired_electrons": {"+2": 0, "+1": 1, "0": 2}, "capture_of_a_carrier": {"charge_before": 1, "captures": "hole", "zero_phonon_line_eV": 4.4, "relaxation_energy_eV": 1.39, "mean_phonon_energy_meV": null, "huang_rhys_factor": null, "classical_barrier_to_nonradiative_capture_eV": null, "emission_peak_if_radiative_eV": 3.01, "emission_width_at_300_K_eV": 0.84}}, "structure": {"cell": {"a": 8.993, "c": 23.618}, "sites": [["Ca", "6a", 0, 0, -0.0044], ["Zr", "6a", 0, 0, 0.2075], ["S", "18b", 0.0682, 0.3731, 0.2728], ["O", "18b", 0.0283, 0.2073, 0.5582], ["O", "18b", 0.0747, 0.2132, 0.2585], ["O", "18b", 0.0958, 0.4373, 0.6237], ["O", "18b", 0.1906, 0.4527, 0.3218]], "relaxed_in": "r²SCAN", "starting_structure": "a calculated one from the Materials Project"}, "ground_state": {"method": "r²SCAN", "program": "our DFT code", "energy_above_hull_meV_per_atom": 2, "magnetic_order": "none"}, "notes_on_the_results": {"notes": ["Aligned by the mean electrostatic potential, HSE06's valence-band top lies 0.84 eV below r²SCAN's, and its conduction-band bottom 0.36 eV above r²SCAN's, whose gap is 4.70 eV with the supercell's settings. Unless it is said below, a deep level stays put while those edges move, so its depth changes by that edge's shift.", "The formation energies and levels are from single points in our DFT code with r²SCAN, at the same k-point, on the structures that VASP relaxed: the perfect cell's and the defect's at charges of +2, +1 and 0. The elements' energies are our DFT code's too, as the chemical potentials are. The structures, the spins, the orbitals that decide which states count and the relaxation that follows a capture are VASP's. So are r²SCAN's own gap and band edges above, and the energy by which the perfect crystal traps a carrier, which therefore compares only roughly with the energies here.", "At a charge of 0 the electron has a wide orbital made of the band's own states, so that electron's energy is counted from the conduction-band bottom, and moves with it from r²SCAN to HSE06.", "At a charge of +2, it has 6 O at 2.36 to 2.50 Å. At a charge of +1, with one unpaired electron and 92% of the atoms' spin on one Zr, it has 6 O at 2.40 to 2.70 Å. At a charge of 0, with two unpaired electrons and 91% of the atoms' spin on two Zr, it has 6 O at 2.39 to 2.63 Å, and 11 O atoms have moved 0.5 to 0.7 Å off their sites.", "These energies put the crystal 2 meV per atom above its competing phases of other formulas, which is within the functional's error, so it is taken as level with them, which narrows the chemical potentials' range or fixes them. From its element at 0 K, whatever else that would form, it costs 6.84 eV less.", "Where a closed shell's last filled and first empty orbitals lay close in energy and were at least partly localised, our DFT code relaxed it in r²SCAN both without spin and as a triplet. For the charge of 0, where they lay 0.01 eV apart, the triplet was then relaxed in VASP too, and there it lies 0.37 eV lower than the closed shell once the spread carriers have moved with the band edges (0.74 eV lower before), and so takes its place. No state with opposed spins and no net moment was sought.", "At a charge of +1 the defect can capture a hole from the valence-band top, which frees 4.40 eV. The atoms then rearrange, by 20.3 amu^½ Å in mass-weighted distance, and give 1.39 eV to phonons, so the emission peaks at 3.01 eV. Of that relaxation, 0.37 eV is the correction for the cell's size, mostly for the ions' polarisation beyond it. The motion and its forces are only those within the cell. An atom moves by 1.5 Å or more, so that distance is too long if a like site lies nearer. By the forces that set off that motion, the phonons' mean energy is 84 meV, and so the Huang–Rhys factor is 16. That makes the band 0.80 eV wide at half its height in the cold, and 0.84 eV at 300 K. The two states' parabolas cross 1.6 eV up, which is the classical barrier to capture without light. Any error in HSE06's gap passes into these energies. One pair of parabolas doesn't describe so long a move, so the phonons' energy, the Huang–Rhys factor and the barrier can't be trusted. The hole is taken from its band's edge, though by this method it first traps itself in this crystal, by 1.27 eV, which would lower the zero-phonon line by as much. In our tests in GaN, this method's emission peaks were 0.15 to 0.9 eV too low.", "No run was made at a negative charge, since the search stops where PBEsol shows no level of the defect's own for more electrons, so such a state isn't ruled out.", "O₂ is taken as no richer than at 1000 K and 1 bar, and all else is at 0 K. With the Fermi level less than 1.78 eV above the valence-band top its energy is below zero, so it would form until it had pushed the Fermi level back.", "Each charge's spin was chosen at a k-point that splits degenerate levels, and in PBEsol unless another came close there or a triplet was run as above, so a higher one may be the true one. Only its likeliest places were calculated, so a lower one may have been missed. Only the nearest neighbours are listed, so longer bonds may be left out. HSE06 often makes so wide a gap too narrow, by a few tenths of an eV or, in the widest, by over 2 eV, so levels may lie further from one edge or both than is given, and one just inside the true gap may be missed. The edges' error also passes into the formation energies of charged states, and of those with a shallow or localised carrier."]}, "run_times": {"this_property": ["Our DFT code, r²SCAN single point (34 atoms, 16 k-points): 9 s on 4 vCPUs (AMD EPYC).", "Our DFT code, HSE06 single point (34 atoms, 16 k-points): 2.1 min on 16 vCPUs (Intel Xeon).", "Our DFT code, r²SCAN single point with band energies (34 atoms, 50 k-points, bands at 4 k-points): 22 s on 16 vCPUs (Intel Xeon).", "Our DFT code, r²SCAN DFPT Γ-point phonons, permittivity and Born charges with their ground state (34 atoms, 16 k-points, further k-points of its own for the field's response): 83 s on 16 vCPUs (AMD EPYC).", "pydefect, finite-size charge corrections, 9 runs: 2 to 3 s each on 4 vCPUs (AMD EPYC), summing to 21 s.", "Our DFT code, r²SCAN relaxation of a supercell's atoms, to compare its spins, 2 runs (103 atoms, 1 k-point): 5.3 min (4 steps) and 40 min (spin-polarised, 13 steps) on 4 vCPUs (Intel Xeon).", "Our DFT code, r²SCAN single point, 4 runs (1 k-point): from 66 s (102 atoms) to 3.5 min (103 atoms, spin-polarised, charged cell) on 4 vCPUs (Intel Xeon), summing to 7.5 min.", "Its runs, timed or not, include those on the perfect crystal, and any on an element, but not those behind its hull of competing phases."]}}